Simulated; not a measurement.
{"formula": "TaMnCoGa", "space_group": "F-43m", "property": "lattice thermal conductivity", "of": {"temperature_K": 600}, "method": {"name": "the phonons' Boltzmann equation with three-phonon, four-phonon and isotope scattering, and wave-like tunnelling between branches, on forces from r²SCAN", "program": "The DFT code, phono3py 4.13 and FourPhonon 1.3, with our own scripts for the force constants", "known_error": "In our test of r²SCAN near 300 K on 44 crystals that are bonded in three dimensions, it lay typically 13% above single crystals' measured values and 50% above polycrystals', and one in ten was off by a factor of 2."}, "notes": ["The crystal is taken as perfectly ordered, and any mixing of its elements on one kind of site, as in a solid solution, would usually lower the conductivity, and greatly if their masses differ widely.", "The conductivity is a mean over directions, for the perfect lattice as it is at 0 K, whether or not that survives to this temperature.", "The force constants were fitted to the forces in 84 randomly displaced supercells, without the long-range forces of Born charges, for which the crystal's gap in r²SCAN is too narrow.", "The strongest bonds set the cubic forces' share, which says little of a loosely held atom.", "The carriers' medians are weighted by the heat that each mode carries, and that of the free path needn't be the product of the other two. These medians follow whichever modes still carry the heat, so more scattering can raise them.", "Branches are counted from the lowest at each wavevector.", "The phonons' mesh has 3,375 wavevectors, and a listed mode's share of the heat is that of all its equivalent wavevectors together. The modes nearest Γ also stand for the longer waves that the mesh misses, so their shares, and those of the lowest frequencies, depend on the mesh.", "Tunnelling between branches is in the conductivity, and is left out of the shares of the heat and of the medians.", "The grains' walls are taken to scatter every phonon.", "Wavevectors q are in the reciprocal axes of the conventional cell.", "The values leave out spin–orbit coupling.", "The remaining notes are on the crystal's structure and ground state.", "r²SCAN puts the magnetic metals Cr, Fe and Co too low in energy beside many of their compounds, so one that has been made can seem unstable, most of all where that element is among its competing phases.", "In an intermetallic compound, boride, carbide or silicide of a transition metal, the gap in r²SCAN can be too wide as well as too narrow."], "structure": {"cell": {"a": 5.894}, "sites": [["Ta", "4a", 0, 0, 0], ["Mn", "4c", 0.25, 0.25, 0.25], ["Co", "4d", 0.75, 0.75, 0.75], ["Ga", "4b", 0.5, 0.5, 0.5]], "relaxed_in": "r²SCAN", "starting_structure": "a calculated one from the Open Quantum Materials Database"}, "values": {"conductivity_W_per_m_K": 9.5, "isotopically_pure_conductivity_W_per_m_K": 9.7, "conductivity_in_100_nm_grains_W_per_m_K": 7.0, "frequency_below_which_heat_is_carried_in_100_nm_grains_cm-1": {"50%": 107, "90%": 210}, "percent_of_heat_by_the_lowest_three_branches_in_100_nm_grains": 75, "lattice_thermal_diffusivity_mm2_per_s": 3.0, "isochoric_heat_capacity_MJ_per_m3_K": 3.16, "heat_carriers": {"median_free_path_nm": 25, "median_speed_km_per_s": 2.9, "median_lifetime_ps": 7.1, "percent_of_heat_capacity_that_carries_half_the_heat": 2.3}, "frequency_below_which_heat_is_carried_cm-1": {"50%": 93, "90%": 200}, "percent_of_heat_by_frequency_cm-1": {"0 to 25": 4, "25 to 50": 15, "50 to 75": 18, "75 to 100": 17, "100 to 125": 19, "125 to 150": 7, "150 to 175": 2, "175 to 200": 9, "200 to 225": 4, "225 to 250": 4, "over 250": 2}, "percent_of_heat_by_branch": {"1": 27, "2": 24, "3": 30, "4": 2, "5": 5, "6": 6, "7 to 12": 7}, "modes_that_carry_the_most_heat": [{"branch": 3, "at": "q = (1/15, 1/15, 1/15)", "equivalent_wavevectors": 8, "frequency_cm-1": 39, "speed_km_per_s": 5.8, "lifetime_ps": 38, "percent_of_heat": 4.7}, {"branch": 3, "at": "q = (1/5, 1/15, 1/15)", "equivalent_wavevectors": 24, "frequency_cm-1": 71, "speed_km_per_s": 5.4, "lifetime_ps": 16, "percent_of_heat": 3.7}, {"branch": 3, "at": "q = (2/15, 2/15, 0)", "equivalent_wavevectors": 12, "frequency_cm-1": 62, "speed_km_per_s": 5.6, "lifetime_ps": 21, "percent_of_heat": 2.9}, {"branch": 3, "at": "q = (2/15, 0, 0)", "equivalent_wavevectors": 6, "frequency_cm-1": 43, "speed_km_per_s": 5.6, "lifetime_ps": 33, "percent_of_heat": 2.7}, {"branch": 2, "at": "q = (1/15, 1/15, 1/15)", "equivalent_wavevectors": 8, "frequency_cm-1": 21, "speed_km_per_s": 3.2, "lifetime_ps": 55, "percent_of_heat": 2.1}, {"branch": 1, "at": "q = (1/15, 1/15, 1/15)", "equivalent_wavevectors": 8, "frequency_cm-1": 21, "speed_km_per_s": 3.2, "lifetime_ps": 55, "percent_of_heat": 2.1}, {"branch": 3, "at": "q = (1/3, 1/5, 1/15)", "equivalent_wavevectors": 48, "frequency_cm-1": 121, "speed_km_per_s": 4.4, "lifetime_ps": 7.1, "percent_of_heat": 1.9}, {"branch": 1, "at": "q = (1/5, 1/15, 1/15)", "equivalent_wavevectors": 24, "frequency_cm-1": 41, "speed_km_per_s": 3.2, "lifetime_ps": 20, "percent_of_heat": 1.6}], "heat_capacity_weighted_anharmonic_linewidth_percent_of_frequency": 0.81, "cubic_forces_at_classical_thermal_displacements_percent_of_harmonic": 14, "four_phonon_percent_of_heat_carrying_phonons_scattering": 8, "tunnelling_percent_of_conductivity": 1}, "ground_state": {"method": "r²SCAN", "program": "dft", "energy_above_hull_meV_per_atom": 139, "magnetic_order": "none"}, "notes_on_the_results": {"notes": ["The conductivity would be 12% higher without four-phonon scattering, and 3% lower in the relaxation-time approximation.", "Our own correction for the longest sound waves, which phono3py's mesh samples poorly, gives 7% of the conductivity.", "By the fitted force constants, the lowest optical mode at Γ is 192 cm⁻¹, with 45% of its kinetic energy on Ta and 44% on Ga; and the lowest mode of the waves that double the cell, at L, is 120 cm⁻¹, moving the atoms mostly across the wavevector, with 85% of its kinetic energy on Ta. A mode can be low because its atoms are heavy, so these shares needn't show which atom is held most loosely.", "A separate calculation of its harmonic spectrum, by frozen waves, found no imaginary mode at its own wavevectors."]}, "run_times": {"this_property": ["Drawing of randomly displaced supercells: 1 s on 4 vCPUs (AMD EPYC).", "r²SCAN single point, 88 runs: from 12 s (16 atoms, 96 k-points) to 59 s (32 atoms, 120 k-points) on 16 vCPUs, summing to 31 min.", "phono3py and FourPhonon, phonon Boltzmann transport with three-phonon scattering and randomly sampled four-phonon processes, after a fit of force constants to given forces (4 atoms, 3,375 three-phonon q-points): 96 s on 16 vCPUs (Intel Xeon).", "Together these used 8.7 vCPU-hours."]}}